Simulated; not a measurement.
{"formula": "CaMn3O6", "space_group": "P2_1/c", "property": "band gap and magnetic moments under pressure", "method": {"name": "r²SCAN+U (U = 1.7 eV on Mn), from cells of slightly less and more volume with the shape and atoms relaxed, at 0 K", "program": "dft", "known_error": "In our tests of r²SCAN on nine mostly stiff crystals without moments, the gap's dE/d ln V was on average 1.0 eV from the measured one and its dE/dP 7 meV per GPa, though a soft crystal's error per GPa can be many times that, and those tests say nothing of a magnet's slopes."}, "notes": ["The remaining notes are on the crystal's structure and ground state.", "In our tests on oxides, the gap in r²SCAN with a U missed measured ones by 0.5 eV on average, and was about as often too wide as too narrow.", "r²SCAN+U can choose the wrong magnetic order, or give one to a crystal that really has none."], "caution": "Some of these results are doubtful; see the notes after them.", "structure": {"cell": {"a": 8.514, "b": 11.345, "c": 10.715, "beta": 122.59}, "sites": [["Ca", "4e", 0.0531, 0.1665, 0.2457], ["Ca", "4e", 0.4433, 0.1654, 0.2439], ["Mn", "4e", 0.0306, 0.0941, 0.9197], ["Mn", "4e", 0.0416, 0.6164, 0.9413], ["Mn", "4e", 0.294, 0.1057, 0.568], ["Mn", "4e", 0.3082, 0.5954, 0.5846], ["Mn", "4e", 0.3685, 0.6175, 0.9263], ["Mn", "4e", 0.3602, 0.0966, 0.9089], ["O", "4e", 0.0381, 0.0807, 0.4274], ["O", "4e", 0.1024, 0.645, 0.7873], ["O", "4e", 0.0994, 0.692, 0.5266], ["O", "4e", 0.1609, 0.0251, 0.1171], ["O", "4e", 0.1733, 0.5216, 0.3907], ["O", "4e", 0.2101, 0.1686, 0.6912], ["O", "4e", 0.2276, 0.196, 0.9682], ["O", "4e", 0.2992, 0.5827, 0.0645], ["O", "4e", 0.3701, 0.0913, 0.4249], ["O", "4e", 0.4316, 0.7012, 0.538], ["O", "4e", 0.4461, 0.649, 0.7903], ["O", "4e", 0.4991, 0.5101, 0.3695]], "relaxed_in": "r²SCAN+U (U = 1.7 eV on Mn)", "starting_structure": "a measured one from the Crystallography Open Database"}, "values": {"gap_slope_with_pressure_meV_per_GPa": -3.2, "gap_slope_with_log_volume_eV": 0.41, "least_direct_gap_slope_with_log_volume_eV": null, "log_moment_slope_with_log_volume": 0.25, "hydrostatic_bulk_modulus_GPa": 130}, "ground_state": {"method": "r²SCAN+U", "program": "dft", "energy_above_hull_meV_per_atom": 5, "band_gap_eV": 0.94, "magnetic_order": "antiferromagnetic"}, "notes_on_the_results": {"notes": ["With 2% less and more volume (steps of 0.02 in ln V), and the shape and atoms relaxed, in the same magnetic order, the pressure changes by +2.75 and −2.43 GPa, which is a bulk modulus of 130 GPa. Each 1% of volume changes a by 0.18%, b by 0.51% and c by 0.26%, and the angles too.", "The r²SCAN+U gap changes by −8 meV when squeezed and by +8 meV when stretched, so dE/d ln V is 0.41 eV and dE/dP is −3.2 meV per GPa.", "The least direct gap is given no slope, since the cell folds the bands of a smaller one.", "The integral of the spin density's size, which is 1.14 μB per atom, changes by −0.50% when squeezed and by +0.49% when stretched, so d ln m/d ln V is 0.25.", "A slope of under 1 eV in the volume is within the method's error, so even its sign is unsure."]}, "run_times": {"this_property": ["r²SCAN+U relaxation in a fixed cell, 7 runs (160 atoms, 24 k-points, spin-polarised): from 7.0 min (1 step) to 27 min (10 steps) on 16 vCPUs (Intel Xeon), summing to 1.9 h.", "r²SCAN+U single point with band energies, 3 runs (160 atoms, 24 k-points, bands at 24 k-points, spin-polarised): 9.1 to 12 min each on 16 vCPUs (Intel Xeon), summing to 31 min.", "Together these used 38 vCPU-hours."]}}